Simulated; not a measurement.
{"formula": "Tl2AgBiCl6", "space_group": "P2_1/c", "property": "Bader charges", "method": {"name": "r²SCAN+rVV10, with Bader's analysis of the density", "program": "our DFT code", "known_error": "In our tests on over 100 crystals, our DFT code's and VASP's mean charges of an element differed by 0.01 e in the median, and by about 0.3 e at most, in perchlorates, where our DFT code's match a calculation with all the electrons."}, "notes": ["A Bader charge is not an oxidation state: in a salt it's usually smaller, and in an alloy it also counts how the atoms share the space.", "Our own script averages the atoms' charges, and gives any maximum of the density on a bond between two like atoms of a non-metal or metalloid to those atoms.", "The values leave out spin–orbit coupling.", "The remaining notes are on the crystal's structure and ground state.", "r²SCAN+rVV10 puts Cu's and Ag's filled d levels too high, so such a compound's gap is typically 1 to 2 eV too narrow, and can close.", "With spin–orbit coupling a gap in r²SCAN+rVV10 is usually too narrow, so it needn't be nearer the real one than the gap without."], "values": {"mean_charges_e": {"Tl": 0.77, "Ag": 0.66, "Bi": 1.72, "Cl": -0.65}, "mean_basin_volumes_Å3": {"Tl": 30.9, "Ag": 18.7, "Bi": 20.0, "Cl": 30.2}}, "structure": {"cell": {"a": 7.018, "b": 7.658, "c": 12.489, "beta": 123.05}, "sites": [["Tl", "4e", 0.2174, 0.0829, 0.7502], ["Ag", "2a", 0, 0, 0], ["Bi", "2d", 0.5, 0, 0.5], ["Cl", "4e", 0.137, 0.1893, 0.4566], ["Cl", "4e", 0.2766, 0.693, 0.4593], ["Cl", "4e", 0.3403, 0.0138, 0.2477]], "relaxed_in": "r²SCAN+rVV10", "starting_structure": "a calculated one from the Alexandria database"}, "ground_state": {"method": "r²SCAN+rVV10", "program": "our DFT code", "energy_above_hull_meV_per_atom": 16, "magnetic_order": "none"}, "run_times": {"this_property": ["Our DFT code, r²SCAN+rVV10 single point with Bader charges (20 atoms, 72 k-points): 27 s on 16 vCPUs (Intel Xeon)."]}}